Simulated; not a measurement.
{"formula": "C4H4Br2CuN8O6", "space_group": "P2_1/c", "property": "Bader charges", "method": {"name": "r²SCAN+rVV10, with Bader's analysis of the density", "program": "our DFT code", "known_error": "In our tests on over 100 crystals, our DFT code's and VASP's mean charges of an element differed by 0.01 e in the median, and by about 0.3 e at most, in perchlorates, where our DFT code's match a calculation with all the electrons."}, "notes": ["Sites are numbered by element in the order of the structure's list, and are given only where an element's atoms differ by 0.05 e or more.", "A Bader charge is not an oxidation state: in a salt it's usually smaller, and in an alloy it also counts how the atoms share the space.", "Our own script averages the atoms' charges, and gives any maximum of the density on a bond between two like atoms of a non-metal or metalloid to those atoms.", "The remaining notes are on the crystal's structure and ground state.", "Without a U, the gap in r²SCAN+rVV10 of a compound with moments on an open d shell can be several times too narrow.", "r²SCAN+rVV10 can choose the wrong magnetic order, or give one to a crystal that really has none."], "caution": "The crystal's structure or ground state is in some doubt; see the notes after the results.", "values": {"mean_charges_e": {"Cu": 1.24, "C": 1.09, "O": -0.95, "N": -0.62, "H": 0.23, "Br": 2.11}, "charges_of_unlike_sites_e": {"C1": 1.13, "C2": 1.04, "N1": -0.83, "N2": -0.76, "N3": -0.93, "N4": 0.01}, "mean_basin_volumes_Å3": {"Cu": 9.1, "C": 8.3, "O": 15.9, "N": 12.2, "H": 4.6, "Br": 14.5}}, "structure": {"cell": {"a": 9.355, "b": 6.646, "c": 9.238, "beta": 94.25}, "sites": [["Cu", "2a", 0, 0, 0], ["C", "4e", 0.228, 0.2041, 0.4596], ["C", "4e", 0.4032, 0.1839, 0.1096], ["O", "4e", 0.0254, 0.5304, 0.288], ["O", "4e", 0.1169, 0.6947, 0.0597], ["O", "4e", 0.3049, 0.5455, 0.2583], ["N", "4e", 0.1834, 0.1405, 0.0293], ["N", "4e", 0.293, 0.0686, 0.1234], ["N", "4e", 0.3674, 0.1718, 0.5062], ["N", "4e", 0.4413, 0.0073, 0.4641], ["H", "4e", 0.1674, 0.1163, 0.3783], ["H", "4e", 0.5082, 0.1688, 0.1662], ["Br", "4e", 0.1595, 0.6836, 0.2365]], "relaxed_in": "r²SCAN+rVV10", "starting_structure": "a measured one from the Crystallography Open Database"}, "ground_state": {"method": "r²SCAN+rVV10", "program": "our DFT code", "energy_above_hull_meV_per_atom": 840, "magnetic_order": "ferromagnetic", "kind_of_order_is_decided_in_this_method": false}, "notes_on_the_results": {"notes": ["The remaining notes are on the crystal's structure and ground state.", "The magnetic order is undecided, since the lowest states are too close to rank with confidence."]}, "run_times": {"this_property": ["Our DFT code, r²SCAN+rVV10 single point with Bader charges (50 atoms, 64 k-points, spin-polarised): 99 s on 16 vCPUs (AMD EPYC)."]}}